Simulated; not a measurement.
{"formula": "Cs2NaGaF6", "space_group": "R-3m", "property": "Seebeck coefficient against doping and temperature", "of": {"carriers": "holes"}, "method": {"name": "Boltzmann equation at a constant relaxation time, on r²SCAN's bands with spin–orbit coupling", "program": "The DFT code and BoltzTraP2 26.3.1", "known_error": "In our only tests with gaps over 1 eV in r²SCAN, on three oxides and TiCoSb, whose gaps reach 2.2 eV, it fell short of all 14 measured coefficients, typically by a third. Our checks add no k-points between the lines that a note describes, so a value can occasionally be off by several times what they show, above all where many bands cross near an edge, as in a supercell."}, "notes": ["Each mass is that of one parabolic band with as many holes and the same conductivity or Seebeck coefficient.", "The values without an axis are for grains of all orientations side by side.", "While one sign of carrier conducts, the coefficient depends on how the relaxation time changes with energy, and not on its length. The second set of values has scattering in proportion to the density of states, which in doped crystals missed measurements by more, nearly always falling short, and sometimes had the wrong sign.", "Doping only moves the Fermi level in the static crystal's bands, which is crude at 10²¹ per cm³. Phonon drag and polarons are left out, and whether the crystal can be so doped or so heated isn't calculated.", "The remaining notes are on the crystal's structure and ground state.", "The gap of a halide in r²SCAN is typically 25 to 35% too narrow, by our tests."], "caution": "Some of these results are doubtful; see the notes after them.", "structure": {"cell": {"a": 6.227, "c": 30.17}, "sites": [["Cs", "6c", 0, 0, 0.1278], ["Cs", "6c", 0, 0, 0.2818], ["Na", "6c", 0, 0, 0.403], ["Ga", "3a", 0, 0, 0], ["Ga", "3b", 0, 0, 0.5], ["F", "18h", 0.1411, 0.8589, 0.4621], ["F", "18h", 0.1458, 0.8542, 0.036]], "relaxed_in": "r²SCAN", "starting_structure": "a calculated one from the Materials Project"}, "values": {"net_doping_per_cm3": [1e+18, 1e+19, 1e+20, 1e+21], "seebeck_coefficient_microvolt_per_K": {"300 K": [822, 624, 425, 228], "600 K": [904, 706, 507, 310], "900 K": [946, 748, 549, 352]}, "seebeck_coefficient_with_scattering_by_density_of_states_microvolt_per_K": {"300 K": [815, 616, 418, 218], "600 K": [900, 702, 504, 307], "900 K": [954, 756, 557, 360]}, "seebeck_coefficient_by_axis_microvolt_per_K": {"a": {"300 K": [824, 626, 427, 230], "600 K": [909, 710, 512, 315], "900 K": [948, 750, 552, 354]}, "c": {"300 K": [815, 617, 418, 220], "600 K": [null, null, null, null], "900 K": [null, null, null, null]}}, "conductivity_over_relaxation_time_1e18_per_ohm_m_s": {"300 K": [0.0007, 0.007, 0.07, 0.65], "600 K": [0.00044, 0.0044, 0.044, 0.42], "900 K": [0.00035, 0.0035, 0.035, 0.34]}, "conductivity_over_relaxation_time_by_axis_1e18_per_ohm_m_s": {"a": {"300 K": [0.0008, 0.008, 0.08, 0.74], "600 K": [0.00052, 0.0052, 0.051, 0.5], "900 K": [0.00042, 0.0042, 0.042, 0.41]}, "c": {"300 K": [0.0005, 0.005, 0.05, 0.46], "600 K": [null, null, null, null], "900 K": [null, null, null, null]}}, "fermi_level_below_the_valence_band_top_eV": {"300 K": [-0.21, -0.15, -0.09, -0.03], "600 K": [-0.46, -0.34, -0.22, -0.1], "900 K": [-0.73, -0.55, -0.37, -0.19]}, "conductivity_mass_in_electron_masses": {"300 K": [40, 40, 40, 44], "600 K": [64, 64, 65, 67], "900 K": [80, 80, 80, 82]}, "seebeck_mass_in_electron_masses": {"300 K": [13, 13, 13, 12], "600 K": [12, 12, 12, 12], "900 K": [11, 11, 11, 11]}, "highest_power_factor_over_relaxation_time_1e10_W_per_m_K2_s": {"300 K": 3.4, "600 K": 4.1, "900 K": 4.3}, "doping_at_that_power_factor_per_cm3": {"300 K": 1e+21, "600 K": 1e+21, "900 K": 1e+21}, "seebeck_coefficient_at_that_power_factor_microvolt_per_K": {"300 K": 228, "600 K": 310, "900 K": 352}, "gap_of_these_bands_eV": 7.29}, "ground_state": {"method": "r²SCAN", "program": "dft", "energy_above_hull_meV_per_atom": 0, "magnetic_order": "none"}, "notes_on_the_results": {"notes": ["The holes are so heavy that they may hop rather than move in bands, which the calculation assumes.", "The bands have a gap of 7.29 eV, against a gap of 7.30 eV without spin–orbit coupling.", "Within 0.3 eV of their top, the valence bands have maxima at the zone-boundary point k = (0, 0.5, 1) (one valley), at Γ (one valley, 0.03 eV lower), at the zone-boundary point k = (0, 0, 1.5) (one valley, 0.05 eV lower), at the zone-boundary point k = (0, 0, 1.5) (one valley, 0.07 eV lower) and further off at other points. Here k is in the reciprocal axes of the conventional cell. Valleys with a barrier of under 15 meV between them count as one. Where two bands cross, the interpolation can make the crossing look like a valley.", "The sums count the calculated bands' states within 1.2 eV of the band edges, with BoltzTraP2's limit on the Fermi function's argument (fd._FD_XMAX) set to 60. For the second set, our script finds the mean squared velocity at each energy in bins of 0.005 meV, on up to eight randomly shifted k-meshes.", "BoltzTraP2 interpolated the bands from 146 k-points that symmetry leaves distinct, and misses further points near the edges by about 1 meV. The crystal's lattice planes lie up to 10.1 Å apart, so each k-point near a band edge was put on a line of 12 across the zone, at right angles to those planes. As a check, the sums were repeated with lines of half as many, and with a Fourier series that is smoother from one line to the next, each time with other random shifts. That changes the given tables of Seebeck coefficients and conductivities by 4% or less, with a coefficient's size taken as at least 86 μV/K and at most 500. Any that it changes by over 5%, or doesn't give, is null, as is an axis's coefficient wherever its conductivity is. So is any mass or power factor that rests on one, or itself changes by over 10%, or whose best doping isn't settled.", "The highest power factor is sought among the dopings of 10¹⁷ to 10²¹ per cm³ that give the coefficient the carriers' own sign, and leave the Fermi level within 0.5 eV of the gap. At 300, 600 and 900 K it is still rising at one of those limits."]}, "run_times": {"this_property": ["r²SCAN+SOC single point with band energies, 3 runs (20 atoms, 32 k-points): from 20 s (bands at 16 k-points) to 37 s (bands at 50 k-points) on 16 vCPUs (AMD EPYC), summing to 78 s.", "r²SCAN+SOC single point with band energies (20 atoms, 32 k-points, bands at 92 k-points): 87 s on 16 vCPUs (Intel Xeon).", "BoltzTraP2, band interpolation and Boltzmann transport, 3 runs (20 atoms, 30 bands): from 45 s (146 irreducible k-points) to 53 s (106 irreducible k-points) on 4 vCPUs (AMD EPYC), summing to 2.5 min.", "BoltzTraP2, band interpolation and search for valleys (20 atoms, 30 bands, 60 irreducible k-points): 4 s on 4 vCPUs (Intel Xeon).", "Together these used 54 vCPU-minutes."]}}